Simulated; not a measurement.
{"formula": "Zr6PtZn", "space_group": "I4/mmm", "property": "optical response and colour of a metal", "method": {"name": "r²SCAN", "program": "dft", "known_error": "In our tests on 21 metals, its reflectance near 633 nm missed the measured one by 4 percentage points in the median, but by 19 to 28 in copper, TiN and AuAl₂, and in an earlier test by 38 in VN."}, "notes": ["The spectrum is that of independent particles, without local fields or spin–orbit coupling. The free electrons' damping isn't calculated, but taken as 0.1 eV. The transitions between bands are smeared by 0.1 eV, and their lifetimes, which would smooth peaks and dips, are left out.", "A reflectance is a flat surface's at normal incidence, and the colour is that of its mirror reflection in daylight. They and ε are means over polarisations. The film is free-standing and has that mean ε, and the sunlight is AM1.5G. The sphere is far smaller than the wavelength, and a value for a range is a mean over photon energy.", "The lowest plasmon is taken as the first energy at which ε₁ rises through zero with an ε₂ under 2, or under 5 if that zero is sharp. The strongest peak of energy loss can lie far higher. Over 8 eV ε₁ often grazes zero, so the plasmon can be many eV wide, and another zero could have counted. Its energy hasn't been tested against measurement."], "values": {"unscreened_plasma_energy_of_free_electrons_eV": 2.93, "least_unscreened_plasma_energy_over_polarisations_eV": 2.68, "polarisation_of_plasmon_and_onset": "across c", "lowest_plasmon_eV": 16.2, "interband_onset_eV": null, "reflectance_percent": {"450 nm": 55, "550 nm": 64, "633 nm": 66, "650 nm": 66}, "permittivity_at_633_nm": {"ε1": -10, "ε2": 25}, "interband_ε2": {"0.5 eV": 100, "0.75 eV": 62, "1 eV": 54, "1.25 eV": 42, "1.5 eV": 36, "2 eV": 24, "3 eV": 11, "5 eV": 9.6}, "plasmonic_quality_−ε1/ε2_at_633_nm": 0.41, "colour_CIELAB": {"L*": 83, "a*": 0, "b*": 7, "C*": 7}, "sunlight_absorbed_by_an_opaque_piece_percent": 36, "daylight_through_a_10_nm_film_percent": 22, "width_of_hyperbolic_range_eV": 0.0, "absorption_of_a_small_sphere_in_water_um2_per_um3": {"400 to 700 nm": 17, "700 to 1350 nm": 3.7}, "mean_interband_ε2_from_800_to_2500_nm": 55}, "structure": {"cell": {"a": 4.521, "c": 16.362}, "sites": [["Zr", "4e", 0, 0, 0.2509], ["Zr", "8g", 0, 0.5, 0.1123], ["Pt", "2a", 0, 0, 0], ["Zn", "2b", 0, 0, 0.5]], "relaxed_in": "r²SCAN", "starting_structure": "a calculated one from the Alexandria database"}, "ground_state": {"method": "r²SCAN", "program": "dft", "energy_above_hull_meV_per_atom": 57, "magnetic_order": "none"}, "notes_on_the_results": {"notes": ["The free electrons' plasma energy is 2.93 eV (3.0 across c and 2.7 along c). The plasmon is given for light polarised across c, where the crystal conducts best. That polarisation's ε₁ first rises through zero at 0.87 eV, but with an ε₂ of 47 that is too damped to count as a plasmon. The lowest zero that is sharp, or has little loss, is the plasmon at 16.20 eV.", "For light polarised across c, the ε₂ of the transitions between bands is already over 1 at 0.3 eV, the lowest energy that is looked at, so no onset is given. A clear window, in which it stays under 1 just above the plasmon, is looked for only where the plasmon lies under 5 eV.", "At 633 nm, depending on the polarisation, it reflects 65% across c and 68% along c, a contrast of 3 points.", "The absorption of a small sphere of it in water has no strong, clear peak between 0.5 and 5 eV, but rises to 55 μm² per μm³ by 5 eV. The sphere's plasmon needs ε₁ near −3.5 and a small ε₂.", "From 3.70 eV to 4.08 eV, ε₁ is negative for one polarisation and positive for another, and that is the widest of several such stretches. But to count as hyperbolic it has to be larger in size than ε₂ in both, and no such range is 0.05 eV wide. Within that stretch it comes nearest at 3.84 eV, where ε is −1.6 + 12i across c and 0.72 + 9.1i along c."]}, "run_times": {"this_property": ["r²SCAN single point with independent-particle optics (8 atoms, 400 k-points, 200-point k-mesh for the optics, 135 bands, k·p interpolation between the k-points): 58 s on 4 vCPUs (AMD EPYC)."]}}